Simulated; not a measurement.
{"formula": "KNaTeO3·3H2O", "space_group": "P31c", "property": "Seebeck coefficient against doping and temperature", "of": {"carriers": "electrons"}, "method": {"name": "Boltzmann equation at a constant relaxation time, on r²SCAN's bands with spin–orbit coupling", "program": "The DFT code and BoltzTraP2 26.3.1", "known_error": "In our only tests with gaps over 1 eV in r²SCAN, on three oxides and TiCoSb, whose gaps reach 2.2 eV, it fell short of all 14 measured coefficients, typically by a third. Our checks add no k-points between the lines that a note describes, so a value can occasionally be off by several times what they show, above all where many bands cross near an edge, as in a supercell."}, "notes": ["Each mass is that of one parabolic band with as many electrons and the same conductivity or Seebeck coefficient.", "The values without an axis are for grains of all orientations side by side.", "While one sign of carrier conducts, the coefficient depends on how the relaxation time changes with energy, and not on its length. The second set of values has scattering in proportion to the density of states, which in doped crystals missed measurements by more, nearly always falling short, and sometimes had the wrong sign.", "The highest power factor is sought among the dopings of 10¹⁷ to 10²¹ per cm³ that give the coefficient the carriers' own sign, and leave the Fermi level within 0.5 eV of the gap.", "Doping only moves the Fermi level in the static crystal's bands, which is crude at 10²¹ per cm³. Phonon drag and polarons are left out, and whether the crystal can be so doped or so heated isn't calculated.", "The remaining notes are on the crystal's structure and ground state.", "The gap in r²SCAN is typically 20 to 30% too narrow, by our tests."], "structure": {"cell": {"a": 6.518, "c": 8.863}, "sites": [["K", "2b", "1/3", "2/3", 0], ["Na", "2b", "1/3", "2/3", 0.4283], ["H", "6c", 0.0232, 0.4319, 0.707], ["H", "6c", 0.0565, 0.6829, 0.6971], ["Te", "2a", 0, 0, 0.4694], ["O", "6c", 0.0049, 0.5491, 0.2648], ["O", "6c", 0.0937, 0.2888, 0.5657]], "relaxed_in": "r²SCAN", "starting_structure": "a measured one from the Crystallography Open Database"}, "values": {"net_doping_per_cm3": [1e+18, 1e+19, 1e+20, 1e+21], "seebeck_coefficient_microvolt_per_K": {"300 K": [-644, -446, -252, -82], "600 K": [-713, -515, -317, -122], "900 K": [-741, -543, -344, -144]}, "seebeck_coefficient_with_scattering_by_density_of_states_microvolt_per_K": {"300 K": [-594, -396, -205, -70], "600 K": [-685, -487, -291, -111], "900 K": [-724, -526, -328, -133]}, "seebeck_coefficient_by_axis_microvolt_per_K": {"a": {"300 K": [-631, -433, -238, -68], "600 K": [-700, -502, -304, -113], "900 K": [-734, -536, -337, -140]}, "c": {"300 K": [-657, -459, -265, -92], "600 K": [-724, -525, -327, -128], "900 K": [-746, -548, -349, -146]}}, "conductivity_over_relaxation_time_1e18_per_ohm_m_s": {"300 K": [0.015, 0.15, 1.5, 12], "600 K": [0.012, 0.12, 1.2, 10], "900 K": [0.01, 0.1, 0.98, 8.6]}, "conductivity_over_relaxation_time_by_axis_1e18_per_ohm_m_s": {"a": {"300 K": [0.012, 0.12, 1.1, 7.6], "600 K": [0.0081, 0.081, 0.79, 6.3], "900 K": [0.0063, 0.063, 0.62, 5.2]}, "c": {"300 K": [0.023, 0.23, 2.3, 21], "600 K": [0.02, 0.2, 2.0, 18], "900 K": [0.017, 0.17, 1.7, 15]}}, "fermi_level_above_the_conduction_band_bottom_eV": {"300 K": [-0.13, -0.07, -0.01, 0.09], "600 K": [-0.32, -0.2, -0.08, 0.07], "900 K": [-0.53, -0.35, -0.17, 0.04]}, "conductivity_mass_in_electron_masses": {"300 K": [1.8, 1.8, 1.9, 2.3], "600 K": [2.3, 2.3, 2.4, 2.7], "900 K": [2.8, 2.8, 2.9, 3.3]}, "seebeck_mass_in_electron_masses": {"300 K": [3.2, 3.2, 3.2, 2.9], "600 K": [2.7, 2.7, 2.7, 2.3], "900 K": [2.3, 2.3, 2.2, 1.9]}, "highest_power_factor_over_relaxation_time_1e10_W_per_m_K2_s": {"300 K": 12, "600 K": 18, "900 K": 20}, "doping_at_that_power_factor_per_cm3": {"300 K": 3e+20, "600 K": 5e+20, "900 K": 6e+20}, "seebeck_coefficient_at_that_power_factor_microvolt_per_K": {"300 K": -162, "600 K": -184, "900 K": -191}, "gap_of_these_bands_eV": 4.53}, "ground_state": {"method": "r²SCAN", "program": "dft", "energy_above_hull_meV_per_atom": 0, "magnetic_order": "none"}, "notes_on_the_results": {"notes": ["The bands have a gap of 4.53 eV, against a gap of 4.57 eV without spin–orbit coupling.", "Within 0.3 eV of their bottom, the conduction bands have minima at M (3 valleys). Valleys with a barrier of under 15 meV between them count as one. Where two bands cross, the interpolation can make the crossing look like a valley.", "The sums count the calculated bands' states within 1.2 eV of the band edges, with BoltzTraP2's limit on the Fermi function's argument (fd._FD_XMAX) set to 60. For the second set, our script finds the mean squared velocity at each energy in bins of 0.005 meV, on up to eight randomly shifted k-meshes.", "BoltzTraP2 interpolated the bands from 534 k-points that symmetry leaves distinct, and misses further points near the edges by about 1 meV. The crystal's lattice planes lie up to 8.9 Å apart, so each k-point near a band edge was put on a line of 16 across the zone, at right angles to those planes. As a check, the sums were repeated with lines of half as many, and with a Fourier series that is smoother from one line to the next, each time with other random shifts. That changes the given tables of Seebeck coefficients and conductivities by 1% or less, with a coefficient's size taken as at least 86 μV/K and at most 500."]}, "run_times": {"this_property": ["r²SCAN+SOC single point with band energies, 2 runs (30 atoms, 24 k-points): 26 s (bands at 24 k-points) and 42 s (bands at 78 k-points) on 16 vCPUs (AMD EPYC).", "r²SCAN+SOC single point with band energies, 2 runs (30 atoms, 24 k-points, bands at 233 k-points): 3.3 to 5.9 min each on 16 vCPUs (Intel Xeon).", "BoltzTraP2, band interpolation and Boltzmann transport, 3 runs (30 atoms, 28 bands): from 38 s (534 irreducible k-points) to 44 s (270 irreducible k-points) on 4 vCPUs (AMD EPYC), summing to 2.0 min.", "BoltzTraP2, band interpolation and search for valleys (30 atoms, 28 bands, 74 irreducible k-points): 2 s on 4 vCPUs (Intel Xeon).", "Together these used 2.9 vCPU-hours."]}}